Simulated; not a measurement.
{"formula": "Sr3SiO", "space_group": "Pnma", "property": "vacancy", "of": {"defect": "Sr vacancy", "charge": 0}, "method": {"name": "r²SCAN+rVV10 supercell, relaxed in a fixed cell", "program": "dft", "known_error": "In 25 pure metals the vacancy's energy was 0.3 eV from the measured one on average and up to 1.1 eV off, and five vacancies other than O's in compounds with a gap were 0.2 to 1.1 eV too low; no alloy or metallic compound was checked, and of magnetic compounds only two oxides, whose O vacancies were 0.3 and 0.9 eV too high."}, "notes": ["Only the neutral defect was calculated, though in a crystal with a gap a charged one may cost less.", "An element's sites are numbered in the order in which the structure lists them."], "caution": "The crystal's structure or ground state is in some doubt; see the notes after the results.", "structure": {"cell": {"a": 7.099, "b": 10.044, "c": 7.103}, "sites": [["Sr", "4c", 0.0069, 0.25, 0.0559], ["Sr", "8d", 0.2235, 0.0289, 0.7233], ["Si", "4c", 0.4811, 0.25, -0.004], ["O", "4a", 0, 0, 0]], "relaxed_in": "r²SCAN+rVV10", "starting_structure": "a measured one from the Crystallography Open Database"}, "values": {"formation_energy_with_its_atom_put_in_its_element_eV": null, "element_as": null, "change_of_net_moment_muB": null}, "ground_state": {"method": "r²SCAN+rVV10", "program": "dft", "energy_above_hull_meV_per_atom": 0, "magnetic_order": "none"}, "notes_on_the_results": {"notes": ["Its energy isn't settled. It moves atoms over 5.1 Å away by up to 0.8 Å, so the whole supercell is changing its structure. In a supercell of 60 atoms that repeats every 10.0 Å, the calculation gave 1.68 eV for the vacancy on Sr2, against fcc Sr (space group Fm-3m, ferromagnetic in r²SCAN+rVV10, unlike the real metal; the moments lower it by about 8 meV per atom). That is after 0.36 eV was taken off, by an estimate, for electrons or holes that crowd the bands. Relaxed again without the vacancy, the supercell stays 0.10 eV above the undistorted crystal, so the vacancy is set against the undistorted one, with only 0.05 eV taken off for that. A lone vacancy's energy in this crystal may be very different, so nothing here counts as a value. A learned potential (PET-OMat) gave DFT its first guess.", "The remaining notes are on the crystal's structure and ground state.", "In r²SCAN+rVV10, a gap as narrow as this crystal's is often half the real one, or less."]}, "run_times": {"this_property": ["The learned potential PET-OMat, relaxations of a supercell with a vacancy (59 atoms, 2 defect positions): 34 s on 16 vCPUs (Intel Xeon).", "r²SCAN+rVV10 relaxation in a fixed cell, 5 runs (8 k-points): from 6.8 min (60 atoms, 5 steps) to 21 min (59 atoms, 19 steps) on 16 vCPUs, summing to 57 min.", "r²SCAN+rVV10 single point, 13 runs: from 14 s (20 atoms, 108 k-points) to 2.7 min (59 atoms, 8 k-points, spin-polarised) on 16 vCPUs, summing to 25 min.", "r²SCAN+rVV10 single point (20 atoms, 24 k-points): 32 s on 4 vCPUs (AMD EPYC).", "Together these used 22 vCPU-hours.", "Its runs, timed or not, include those on the perfect crystal, but not any shared ones behind its element's energy."]}}